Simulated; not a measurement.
{"formula": "RbZn2(HPO4)(PO4)", "space_group": "P-1", "property": "surface energy and band edges", "of": {"face": "(0 1 0)", "termination": "H, with ZnO2 at 0.24 Å beneath it as cut"}, "method": {"name": "r²SCAN on a slab, with HSE06 for the band edges that are marked so", "program": "dft", "known_error": "In our tests on ten faces, ionisation energies were on average 0.4 eV off in HSE06 and 0.8 in r²SCAN, and up to 1.1 and 1.7 too low (MgO), and seven faces' affinities 0.3 and 0.4 eV off on average, and up to 0.9 and 1.2; the surface energy is untested."}, "notes": ["The band edges are the crystal's own, and leave out the face's states in the gap.", "The slab is bare and stoichiometric. A learned potential (PET-OMat) chose its cut and starting positions, from which r²SCAN relaxed it, with its middle held. A reconstruction may have been missed.", "The remaining notes are on the crystal's structure and ground state.", "The gap in r²SCAN is typically 20 to 30% too narrow, by our tests."], "values": {"surface_energy_J_per_m2": 0.42, "ionisation_energy_eV": 6.52, "electron_affinity_eV": 1.86, "ionisation_energy_hse06_eV": 7.43, "electron_affinity_hse06_eV": 1.47, "gap_at_face_eV": 4.47, "filled_surface_states_above_valence_top_eV": 0.19, "tensile_surface_stress_averaged_over_directions_N_per_m": 0.2, "outer_atoms_move_out_from_slab_middle_A": {"H": 0.62}}, "structure": {"cell": {"a": 5.237, "b": 8.87, "c": 9.76, "alpha": 75.36, "beta": 77.3, "gamma": 73.74}, "sites": [["Rb", "2i", 0.2079, 0.2064, 0.3213], ["Zn", "2i", 0.1144, 0.1166, 0.7734], ["Zn", "2i", 0.3094, 0.3887, 0.8883], ["H", "2i", 0.44, 0.5797, 0.5963], ["P", "2i", 0.17, 0.7443, 0.9506], ["P", "2i", 0.3876, 0.7471, 0.3862], ["O", "2i", 0.0282, 0.2686, 0.9021], ["O", "2i", 0.0706, 0.9046, 0.8528], ["O", "2i", 0.0849, 0.7971, 0.3863], ["O", "2i", 0.1475, 0.6116, 0.8823], ["O", "2i", 0.4285, 0.6951, 0.5493], ["O", "2i", 0.4557, 0.7265, 0.9757], ["O", "2i", 0.4732, 0.3983, 0.6844], ["O", "2i", 0.4834, 0.1119, 0.6801]], "relaxed_in": "r²SCAN", "starting_structure": "a measured one from the Crystallography Open Database", "slab": {"atoms": 84, "thickness_A": 25.0, "surface_cell": {"a": 5.24, "b": 9.76, "gamma": 102.7}}}, "ground_state": {"method": "r²SCAN", "program": "dft", "energy_above_hull_meV_per_atom": 0, "magnetic_order": "none"}, "notes_on_the_results": {"notes": ["The cut breaks 4.0 Zn–O (1.91 Å) bonds per nm², besides 4.0 H···O (1.60 Å) hydrogen bonds, for the two new faces together.", "Another cut of this face gives 0.5 J/m²."]}, "run_times": {"this_property": ["The learned potential PET-OMat, first guess at the structure, which DFT may not use (28 atoms): 12 s on 4 vCPUs (AMD EPYC).", "The learned potential PET-OMat, screening and relaxations of candidate slabs, 3 runs (at most 128 atoms): from 3.2 min (1 face) to 20 min (15 faces) on 16 vCPUs (AMD EPYC), summing to 31 min.", "r²SCAN relaxation in a fixed cell, 7 runs (8 k-points, cell with vacuum): from 27 s (56 atoms, 9 steps) to 1.8 min (84 atoms, 6 steps) on 16 vCPUs, summing to 6.6 min.", "r²SCAN single point, 13 runs: from 10 s (28 atoms, 32 k-points) to 1.7 min (84 atoms, 12 k-points, cell with vacuum) on 16 vCPUs (Intel Xeon), summing to 7.2 min.", "r²SCAN single point with band energies, 3 runs (84 atoms, 12 k-points, cell with vacuum): from 79 s (bands at 22 k-points) to 2.5 min (bands at 29 k-points) on 16 vCPUs (Intel Xeon), summing to 6.0 min.", "r²SCAN single point with band energies, 2 runs (28 atoms, bands at 1 k-point): 18 s (18 k-points) and 20 s (20 k-points) on 4 vCPUs (Intel Xeon).", "HSE06 single point with band energies (28 atoms, 18 k-points, bands at 1 k-point): 25 s on 16 vCPUs (Intel Xeon).", "HSE06 single point, 3 runs (56 atoms, 6 k-points, cell with vacuum): 2.2 to 2.6 min each on 16 vCPUs (Intel Xeon), summing to 7.3 min.", "Together these used 16 vCPU-hours.", "These runs were for 4 cuts of its faces together."]}}